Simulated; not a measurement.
{"formula": "CsScP2Se7", "space_group": "C2", "property": "electric field gradients and quadrupole couplings", "method": {"name": "r²SCAN+rVV10", "program": "dft", "known_error": "In our tests on 74 crystals, 83 quadrupole couplings of various elements lay typically 10% from the measured ones, and within 25% four times in five, though small ones can be far off."}, "notes": ["The gradients are for atoms at rest. Vzz is the tensor's principal value of largest size. A coupling is the size of eQVzz/h, for the isotope's tabulated quadrupole moment Q (Stone, IAEA, INDC(NDS)-0833, 2021). A site's number counts its element's sites in the structure's order.", "The remaining notes are on the crystal's structure and ground state.", "The gap in r²SCAN+rVV10 is typically 20 to 30% too narrow, by our tests."], "values": {"sites": {"Cs": {"Vzz_1e21_V_per_m2": 5.64, "asymmetry": 0.67, "isotope": "133Cs", "quadrupole_coupling_size_MHz": 0.468, "highest_NQR_line_MHz": 0.095}, "Sc": {"Vzz_1e21_V_per_m2": -1.16, "asymmetry": 0.65, "Vzz_axis": "along c", "isotope": "45Sc", "quadrupole_coupling_size_MHz": 6.15, "highest_NQR_line_MHz": 1.26}, "P": {"Vzz_1e21_V_per_m2": 2.59, "asymmetry": 0.13}, "Se1": {"Vzz_1e21_V_per_m2": -50.3, "asymmetry": 0.39}, "Se2": {"Vzz_1e21_V_per_m2": 47.4, "asymmetry": 0.12}, "Se3": {"Vzz_1e21_V_per_m2": 44.4, "asymmetry": 0.05}, "Se4": {"Vzz_1e21_V_per_m2": 46.2, "asymmetry": 0.16}}}, "structure": {"cell": {"a": 9.202, "b": 10.264, "c": 6.902, "beta": 99.05}, "sites": [["Cs", "2a", 0, 0, 0], ["Sc", "2b", 0, 0.6018, 0.5], ["P", "4c", 0.1956, 0.2467, 0.5875], ["Se", "2b", 0, 0.1067, 0.5], ["Se", "4c", 0.1271, 0.413, 0.7475], ["Se", "4c", 0.1576, 0.6269, 0.2046], ["Se", "4c", 0.2021, 0.7767, 0.6728]], "relaxed_in": "r²SCAN+rVV10", "starting_structure": "a calculated one from the Open Quantum Materials Database"}, "ground_state": {"method": "r²SCAN+rVV10", "program": "dft", "energy_above_hull_meV_per_atom": 0, "magnetic_order": "none"}, "run_times": {"this_property": ["r²SCAN+rVV10 single point with electric field gradients (11 atoms, 128 k-points): 23 s on 16 vCPUs (Intel Xeon)."]}}